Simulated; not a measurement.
{"formula": "Sc2GeS", "space_group": "R-3m", "property": "Bader charges", "method": {"name": "r²SCAN, with Bader's analysis of the density", "program": "our DFT code", "known_error": "In our tests on over 100 crystals, our DFT code's and VASP's mean charges of an element differed by 0.01 e in the median, and by about 0.3 e at most, in perchlorates, where our DFT code's match a calculation with all the electrons."}, "notes": ["A Bader charge is not an oxidation state: in a salt it's usually smaller, and in an alloy it also counts how the atoms share the space.", "Our own script averages the atoms' charges, and gives any maximum of the density on a bond between two like atoms of a non-metal or metalloid to those atoms.", "Electrons between the atoms, as in an electride, count as an atom's unless the density has a maximum there."], "values": {"mean_charges_e": {"Sc": 1.63, "Ge": -1.78, "S": -1.48}, "mean_basin_volumes_Å3": {"Sc": 11.2, "Ge": 29.3, "S": 26.3}}, "structure": {"cell": {"a": 3.78, "c": 18.884}, "sites": [["Sc", "6c", 0, 0, 0.2502], ["Ge", "3a", 0, 0, 0], ["S", "3b", 0, 0, 0.5]], "relaxed_in": "r²SCAN", "starting_structure": "a calculated one from the Alexandria database"}, "ground_state": {"method": "r²SCAN", "program": "our DFT code", "energy_above_hull_meV_per_atom": 24, "magnetic_order": "none"}, "run_times": {"this_property": ["Our DFT code, r²SCAN single point with Bader charges (4 atoms, 2,916 k-points): 15 s on 4 vCPUs (AMD EPYC)."]}}